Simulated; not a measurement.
{"formula": "BaSrZn4", "space_group": "Immm", "property": "relaxed structure and formation energy", "method": {"name": "r²SCAN", "program": "dft", "known_error": "On alloys and other crystals with few anions or none in our tests, it missed measured formation enthalpies by 0.05 eV per atom and volumes by 1.5% on average. Its competing phases and elements may have used any of our builds. Put on one zero, their energies agreed within 0.13 meV per atom in nine of ten, but about one magnetic run in fifty ended in another state."}, "notes": ["A learned potential took the relaxation's first steps, and DFT finished it. No distortion of lower symmetry was looked for, except any that an order of spins or orbitals brings, so the crystal may be unstable against one.", "The hull is built from a list of measured and predicted phases of these elements, in the same method. Most of those were relaxed by a learned potential and then loosely by DFT, which in a few left the potential's cell as it was.", "The states at the Fermi level are averaged over about 0.1 eV.", "The formation energy is relative to bcc Ba, fcc Sr (ferromagnetic in r²SCAN, unlike the real metal; the moments lower that metal by about 8 meV per Sr atom) and hcp Zn.", "Our list of phases has no other structure of this formula, so none was compared."], "values": {"formation_energy_eV_per_atom": -0.218, "energy_above_hull_meV_per_atom": 18, "cohesive_energy_eV_per_atom": 1.84, "band_gap_eV": 0.0, "states_at_fermi_level_per_eV_per_atom": 0.69, "unenhanced_sommerfeld_coefficient_mJ_per_K2_per_mol_of_atoms": 1.62, "density_g_per_cm3": 5.05, "volume_Å3_per_atom": 26.65, "magnetic_order": "none", "dimensions_of_bonding": 3, "is_polar": false, "nearest_neighbours_Å": {"Zn–Zn": 2.6, "Ba–Zn": 3.41, "Sr–Zn": 3.42}, "neighbours": {"Ba": "12 Zn (4 at 3.41 and 8 at 3.48 Å)", "Sr": "12 Zn (8 at 3.42 and 4 at 3.47 Å)", "Zn": "3 Zn (1 at 2.60 and 2 at 2.63 Å), 3 Ba (1 at 3.41 and 2 at 3.48 Å) and 3 Sr (2 at 3.42 and 1 at 3.47 Å)"}, "lowest_mixture_of_other_formulas": [{"formula": "SrZn2", "space_group": "Imma", "share_of_atoms": 0.5, "formation_energy_eV_per_atom": -0.246, "structure_is_from": "the Materials Project"}, {"formula": "Ba2Zn3", "space_group": "Immm", "share_of_atoms": 0.357, "formation_energy_eV_per_atom": -0.215, "structure_is_from": "Alexandria"}, {"formula": "BaZn5", "space_group": "Cmcm", "share_of_atoms": 0.143, "formation_energy_eV_per_atom": -0.26, "structure_is_from": "the Materials Project"}], "energy_above_that_mixture_meV_per_atom": 18}, "structure": {"cell": {"a": 4.556, "b": 7.831, "c": 8.962}, "sites": [["Ba", "2a", 0, 0, 0], ["Sr", "2c", 0.5, 0.5, 0], ["Zn", "8l", 0, 0.334, 0.2449]], "relaxed_in": "r²SCAN", "before_relaxation": {"source": "a calculated one from the Alexandria database", "space_group": "Immm", "cell": {"a": 4.633, "b": 8.002, "c": 8.837}, "sites": [["Ba", "2a", 0, 0, 0], ["Sr", "2c", 0.5, 0.5, 0], ["Zn", "8l", 0, 0.3337, 0.246]]}}, "notes_on_the_results": {"notes": ["The relaxed crystal is itself among the listed phases, one from Alexandria.", "No lower state came from starting with parallel spins."]}, "run_times": {"relaxation_and_ground_state": ["The learned potential PET-MAD, first guess at the structure, which DFT may not use (6 atoms): 12 s on 4 vCPUs (AMD EPYC).", "r²SCAN single point, 5 runs (6 atoms): from 9 s (256 k-points, light settings) to 16 s (576 k-points) on 4 vCPUs (AMD EPYC), summing to 67 s.", "r²SCAN relaxation (6 atoms, 288 k-points, 6 steps): 9 s on 16 vCPUs (AMD EPYC).", "r²SCAN single point with band energies (6 atoms, 288 k-points, bands at 231 k-points): 9 s on 16 vCPUs (AMD EPYC).", "Together these used 10 vCPU-minutes."]}}